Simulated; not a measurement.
{"series": "Core levels after a step on bare TiN(100): SiH₃L dissociates at its bond to L", "what_changes": "the ligand L", "about": "These values are gathered from the members' own records, and the series may have further members that aren't given here. A pair of members is compared in the methods that have both. The methods disagree on it if two put it in opposite orders, each by more than any stated margin, and it's otherwise too close to tell if one is within that margin. Signs are counted likewise. A percentage is null where the mean size is within the margin. Agreement between methods doesn't show that they're right.", "quantities": [{"quantity": "Si 2p3/2 binding energy from the Fermi level, in eV", "methods_and_checks": ["Plane-wave PAW DFT in VASP 6.6.1, as the difference of total energies with and without a core hole, corrected on a surface for the hole's periodic images. Each functional takes the same structure, which r²SCAN+rVV10 in our DFT code relaxed, mostly from a learned potential's proposal. Each element's binding energies are tied to one measured line, so the functionals' agreement on their size shows little, and it's their changes between members that test them. The runs have a frozen core, and on our test molecules r²SCAN's 2p shifts of Al, Si, P and S were on average 6 to 7% larger than all-electron PySCF's, by up to 0.6 eV, and some metals' were off by as large a share or more. A small shift whose initial- and final-state parts nearly cancel can be off by a larger one. A member with unlike atoms of an element gives the sort that its note names. Unless the quantity names an element, that atom can be of another element from one member to the next, as the one that binds comes first. Outside metals each face has its own zero, its vacuum level, so a change of binding energy between faces includes that of their potentials, and spectra wouldn't show it as it stands. Members can differ in their site and coverage, and their own records have the known errors."], "members": [{"member": "NSi₂H₆", "note": "2p3/2 of Si in SiH3, bonded to 3 H, and to N of the surface; its own record has a doubt; its sort is unchecked against measurements", "r²SCAN": 101.79, "RPBE": 101.66, "PBEsol": 101.58}, {"member": "NiPr₂", "note": "2p3/2 of Si in SiH3, bonded to 3 H, and to 2 Ti of the surface; its sort is unchecked against measurements", "r²SCAN": 99.85, "RPBE": 99.85, "PBEsol": 99.85}, {"member": "SiH₃", "note": "2p3/2 of Si in SiH3, bonded to 3 H, and to N of the surface; its sort is unchecked against measurements", "r²SCAN": 101.82, "RPBE": 101.69, "PBEsol": 101.62}], "agreement": {"margin": 0.1, "all methods": {"on_each_member's_sign": {"agree": 3, "disagree": 0}, "on_each_pair's_order": {"agree": 2, "disagree": 0, "too_close_to_tell": 1}}, "RPBE against r²SCAN": {"on_each_member's_sign": {"agree": 3, "disagree": 0}, "on_each_pair's_order": {"agree": 2, "disagree": 0, "too_close_to_tell": 1}, "mean_difference": -0.0867, "mean_absolute_difference_as_percent_of_the_mean_size": 0.1, "mean_absolute_difference_in_changes_between_members_as_percent_of_their_mean_size": 6.6}, "PBEsol against r²SCAN": {"on_each_member's_sign": {"agree": 3, "disagree": 0}, "on_each_pair's_order": {"agree": 2, "disagree": 0, "too_close_to_tell": 1}, "mean_difference": -0.137, "mean_absolute_difference_as_percent_of_the_mean_size": 0.1, "mean_absolute_difference_in_changes_between_members_as_percent_of_their_mean_size": 10.7}}}, {"quantity": "N 1s binding energy from the Fermi level, in eV", "methods_and_checks": ["Plane-wave PAW DFT in VASP 6.6.1, as the difference of total energies with and without a core hole, corrected on a surface for the hole's periodic images. Each functional takes the same structure, which r²SCAN+rVV10 in our DFT code relaxed, mostly from a learned potential's proposal. Each element's binding energies are tied to one measured line, so the functionals' agreement on their size shows little, and it's their changes between members that test them. The runs have a frozen core, and on our test molecules r²SCAN's 2p shifts of Al, Si, P and S were on average 6 to 7% larger than all-electron PySCF's, by up to 0.6 eV, and some metals' were off by as large a share or more. A small shift whose initial- and final-state parts nearly cancel can be off by a larger one. A member with unlike atoms of an element gives the sort that its note names. Unless the quantity names an element, that atom can be of another element from one member to the next, as the one that binds comes first. Outside metals each face has its own zero, its vacuum level, so a change of binding energy between faces includes that of their potentials, and spectra wouldn't show it as it stands. Members can differ in their site and coverage, and their own records have the known errors."], "members": [{"member": "NSi₂H₆", "note": "1s of N in H6NSi2, bonded to 2 Si, and to Ti of the surface; its own record has a doubt; its sort is unchecked against measurements", "r²SCAN": 397.75, "RPBE": 397.68, "PBEsol": 397.8}, {"member": "NiPr₂", "note": "1s of N in C6H14N, bonded to 2 C, and to Ti of the surface; its sort is unchecked against measurements", "r²SCAN": 397.65, "RPBE": 397.61, "PBEsol": 397.73}], "agreement": {"margin": 0.1, "all methods": {"on_each_member's_sign": {"agree": 2, "disagree": 0}, "on_each_pair's_order": {"agree": 0, "disagree": 0, "too_close_to_tell": 1}}, "RPBE against r²SCAN": {"on_each_member's_sign": {"agree": 2, "disagree": 0}, "on_each_pair's_order": {"agree": 0, "disagree": 0, "too_close_to_tell": 1}, "mean_difference": -0.055, "mean_absolute_difference_as_percent_of_the_mean_size": 0.0, "mean_absolute_difference_in_changes_between_members_as_percent_of_their_mean_size": 30.0}, "PBEsol against r²SCAN": {"on_each_member's_sign": {"agree": 2, "disagree": 0}, "on_each_pair's_order": {"agree": 0, "disagree": 0, "too_close_to_tell": 1}, "mean_difference": 0.065, "mean_absolute_difference_as_percent_of_the_mean_size": 0.0, "mean_absolute_difference_in_changes_between_members_as_percent_of_their_mean_size": 30.0}}}, {"quantity": "shift from the substrate's own line, of a surface atom that the species has changed, in eV", "methods_and_checks": ["Plane-wave PAW DFT in VASP 6.6.1, as the difference of total energies with and without a core hole, corrected on a surface for the hole's periodic images. Each functional takes the same structure, which r²SCAN+rVV10 in our DFT code relaxed, mostly from a learned potential's proposal. Each element's binding energies are tied to one measured line, so the functionals' agreement on their size shows little, and it's their changes between members that test them. The runs have a frozen core, and on our test molecules r²SCAN's 2p shifts of Al, Si, P and S were on average 6 to 7% larger than all-electron PySCF's, by up to 0.6 eV, and some metals' were off by as large a share or more. A small shift whose initial- and final-state parts nearly cancel can be off by a larger one. A member with unlike atoms of an element gives the sort that its note names. Unless the quantity names an element, that atom can be of another element from one member to the next, as the one that binds comes first. Outside metals each face has its own zero, its vacuum level, so a change of binding energy between faces includes that of their potentials, and spectra wouldn't show it as it stands. Members can differ in their site and coverage, and their own records have the known errors."], "members": [{"member": "NSi₂H₆", "note": "2p3/2 of surface Ti bonded to 5 N, and to N of the species; its own record has a doubt; its sort is unchecked against measurements", "r²SCAN": 0.17, "RPBE": 0.13, "PBEsol": 0.12}, {"member": "NiPr₂", "note": "2p3/2 of surface Ti bonded to 5 N, and to N of the species; its sort is unchecked against measurements", "r²SCAN": 0.6, "RPBE": 0.5, "PBEsol": 0.47}, {"member": "SiH₃", "note": "2p3/2 of surface Ti bonded to 5 N, and to Si of the species; its sort is unchecked against measurements", "r²SCAN": -0.04, "RPBE": -0.09, "PBEsol": -0.11}], "agreement": {"margin": 0.1, "all methods": {"on_each_member's_sign": {"agree": 2, "disagree": 0, "too_close_to_tell": 1}, "on_each_pair's_order": {"agree": 3, "disagree": 0}}, "RPBE against r²SCAN": {"on_each_member's_sign": {"agree": 2, "disagree": 0, "too_close_to_tell": 1}, "on_each_pair's_order": {"agree": 3, "disagree": 0}, "mean_difference": -0.0633, "mean_absolute_difference_as_percent_of_the_mean_size": 23.5, "mean_absolute_difference_in_changes_between_members_as_percent_of_their_mean_size": 9.4}, "PBEsol against r²SCAN": {"on_each_member's_sign": {"agree": 2, "disagree": 0, "too_close_to_tell": 1}, "on_each_pair's_order": {"agree": 3, "disagree": 0}, "mean_difference": -0.0833, "mean_absolute_difference_as_percent_of_the_mean_size": 30.9, "mean_absolute_difference_in_changes_between_members_as_percent_of_their_mean_size": 12.5}}}]}